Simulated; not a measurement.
{"formula": "LiBiBr4", "space_group": "C2/m", "property": "refractive index and optical absorption", "method": {"name": "r²SCAN with spin–orbit coupling, by independent particles, with the shift that would give HSE06's gap without the coupling, and without excitons, local fields or phonons", "program": "dft", "known_error": "In our tests it missed 15 measured gaps of compounds of Tl, Pb or Bi by 0.4 eV on average, mostly too low, and eight refractive indices were 4% too high."}, "notes": ["Each transition is smeared by 0.1 eV, which limits how well an onset is placed.", "Local fields would lower the index and the absorption most for light polarised perpendicular to its layers. In our tests on four layered semiconductors, that index less the one within the layers was 0.2 to 0.6 too high, so a large birefringence may be half the real one, and a small one many times too small or of the wrong sign.", "The remaining notes are on the crystal's structure and ground state.", "Without spin–orbit coupling, the gap in r²SCAN+rVV10 of a compound of Pb, Bi or Po can be far wider than the real one, as it is in PbTe and Bi₂Te₃.", "With spin–orbit coupling a gap in r²SCAN+rVV10 is usually too narrow, so it needn't be nearer the real one than the gap without."], "values": {"refractive_index_at_long_wavelengths": 2.28, "electronic_permittivity": 5.19, "refractive_index_at_589_nm": 2.51, "refractive_index_at_589_nm_by_polarisation": {"at 48° from a": 2.41, "along b": 2.51, "at 19° from c": 2.62}, "birefringence_at_long_wavelengths": 0.134, "birefringence_at_589_nm": 0.217, "abbe_number": null, "onset_of_direct_absorption_at_1_per_μm_eV": 2.47, "onset_above_band_gap_eV": 0.17, "onset_of_direct_absorption_at_10_per_μm_eV": 2.8, "direct_absorption_at_589_nm_per_μm": 0, "efficiency_of_an_ideal_solar_cell_0.5_μm_thick_by_direct_absorption_percent": 11.9}, "structure": {"cell": {"a": 14.444, "b": 4.063, "c": 6.964, "beta": 118.73}, "sites": [["Li", "2a", 0, 0, 0], ["Bi", "2d", 0, 0.5, 0.5], ["Br", "4i", 0.1321, 0, 0.8047], ["Br", "4i", 0.3809, 0, 0.7241]], "relaxed_in": "r²SCAN+rVV10", "starting_structure": "a calculated one from the Alexandria database"}, "ground_state": {"method": "r²SCAN+rVV10", "program": "dft", "energy_above_hull_meV_per_atom": 17, "magnetic_order": "none"}, "notes_on_the_results": {"notes": ["Every transition is moved up by 0.40 eV, which without the coupling would make the least direct gap 3.17 eV, as in HSE06. The coupling narrows r²SCAN's least direct gap by 0.72 eV, to 2.05 eV, which the shift makes 2.45 eV. It narrows r²SCAN's band gap by 0.72 eV, and the same change turns the 3.02 eV in HSE06 into 2.30 eV.", "The polarisations' onsets lie close together: their spread, from where one reaches 1 per μm to where all do, is 0.03 eV.", "Up to 9 eV, the mean ε₂, smoothed by 0.1 eV, has peaks of 6.0 at 4.5 eV and 6.2 at 5.5 eV.", "The mean index rises by 0.3652 from 656 to 486 nm, for an Abbe number of 4.2, which doesn't count, since the crystal absorbs at or near those wavelengths.", "Sunlight (AM1.5G) offers 9.0 mA/cm² above the band gap of 2.30 eV, of which a film 500 nm thick on a mirror, with no reflection at its front, absorbs 6.5 by direct transitions. With only the radiative loss of a perfect absorber with that gap, a film's efficiency would be 11.9%.", "Without the coupling, by the same functional and shift, absorption would reach 1 per μm at 3.26 eV, which is 0.24 eV above its band gap of 3.02 eV; the spread between polarisations would be 0.35 eV; the index at 589 nm would be 2.33; the Abbe number would be 12.3; a film's efficiency would be 2.3%."]}, "run_times": {"this_property": ["r²SCAN single point, 2 runs (6 atoms): 7 s (48 k-points) and 11 s (243 k-points) on 4 vCPUs (Intel Xeon).", "r²SCAN single point with band energies, 2 runs (6 atoms, 48 k-points): 13 s (bands at 26 k-points) and 18 s (bands at 106 k-points) on 4 vCPUs (Intel Xeon).", "HSE06 single point with band energies (6 atoms, 48 k-points, bands at 5 k-points): 12 s on 16 vCPUs (Intel Xeon).", "r²SCAN+SOC single point with band energies (6 atoms, 48 k-points, with a search for the band edges over many further k-points): 20 s on 16 vCPUs (Intel Xeon).", "r²SCAN+SOC single point with independent-particle optics (6 atoms, 135 k-points, 3,645-point k-mesh for the optics, 112 bands): 9.1 min on 16 vCPUs (Intel Xeon).", "r²SCAN single point with independent-particle optics (6 atoms, 135 k-points, 3,645-point k-mesh for the optics, 56 bands): 28 s on 16 vCPUs (AMD EPYC).", "r²SCAN single point with independent-particle optics (6 atoms, 96 k-points, 48-point k-mesh for the optics, 56 bands, k·p interpolation between the k-points): 46 s on 4 vCPUs (Intel Xeon).", "Together these used 2.8 vCPU-hours."]}}